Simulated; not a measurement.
{"formula": "Ce4O4S3", "space_group": "Pbam", "property": "orbital make-up of the electronic states", "method": {"name": "r²SCAN, with Löwdin's projections of the states", "program": "our DFT code", "known_error": "In our tests on 61 crystals, our DFT code and VASP agreed within 0.05 eV on a centre and 1 point on a share nine times in ten, but another choice of orbitals often changes a share by 10 to 60% of itself, and typically moves a centre by 0.1 eV, or by 0.3 for an early metal's d and 0.7 for a metal's p."}, "notes": ["Our DFT code projects the states on free atoms' orbitals, made orthogonal by Löwdin's method, and our own script averages over energy, so counts and shares are approximate.", "A shell's centre is the mean energy of the middle 80% of its filled states, over all its element's atoms, and its marks are the means around their 10% and 90% points. Its count includes its share of the bonds, so a formally empty shell has one too.", "What a shell has below the lowest energy that is counted, as in the 2s bands of N, O and F, is left out, so its count can be short.", "Energies are from the Fermi level, and states are counted down to −12 eV. A shell may have gaps between its marks, so its centre is a mean and needn't be a level. Weight in a distant band can pull a mark far out, and the centre too.", "Densities of states are of both spins, and are converged to about 5%, except beside narrow peaks and in dips. Those at the Fermi level are averaged over about 0.1 eV, so beside a steep edge they take in its tail.", "Most metals' empty p shells aren't projected on, so their neighbours' counts and shares take in part of that weight.", "The d shell of Ce is wide enough to take in part of the neighbours' states, so its weight in the filled states and at the Fermi level can be too high.", "These states are calculated without spin–orbit coupling, which would split Ce 4f.", "The remaining notes are on the crystal's structure and ground state.", "r²SCAN leaves the 4f electron of trivalent Ce at the Fermi level, which can make an insulator a metal. A partly filled 4f shell has several states in r²SCAN, and a calculation can end in one that is up to 0.1 eV per atom above the lowest.", "Without a U, r²SCAN can turn an insulating oxide or halide with moments into a metal.", "r²SCAN can give a metal moments that are too large, or that the real one lacks, and can choose the wrong order."], "caution": "The crystal's structure or ground state is in some doubt; see the notes after the results.", "values": {"filled_shells": {"Ce 5d": {"electrons_per_atom": 1.4, "centre_eV": -4.19, "lower_mark_eV": -5.3, "upper_mark_eV": -2.5}, "Ce 4f": {"electrons_per_atom": 1.0, "centre_eV": -1.52, "lower_mark_eV": -4.2, "upper_mark_eV": 0.0}, "O 2p": {"electrons_per_atom": 4.6, "centre_eV": -4.13, "lower_mark_eV": -5.2, "upper_mark_eV": -2.7}, "S 3p": {"electrons_per_atom": 4.6, "centre_eV": -2.75, "lower_mark_eV": -4.4, "upper_mark_eV": -1.9}}, "states_at_the_fermi_level_per_eV_per_atom": 1.19, "mean_states_per_eV_per_atom_in_ranges_from_the_fermi_level": {"−1.5 to 0 eV": 0.12, "−0.3 to 0 eV": 0.58, "0 to 0.3 eV": 0.94, "0 to 1.5 eV": 2.41}, "shares_at_the_fermi_level_percent": {"Ce 4f": 97, "Ce 5d": 1, "S 3p": 1, "O 2p": 1}, "states_at_the_fermi_level_per_eV_per_atom_of_its_element": {"Ce 5d": 0.04, "Ce 4f": 3.15, "O 2p": 0.017, "S 3p": 0.053}}, "structure": {"cell": {"a": 6.852, "b": 14.755, "c": 3.953}, "sites": [["Ce", "4g", 0.2084, 0.3418, 0], ["Ce", "4h", 0.2171, 0.5773, 0.5], ["O", "4g", 0.1188, 0.6221, 0], ["O", "4h", 0.1397, 0.4289, 0.5], ["S", "2a", 0, 0, 0], ["S", "4h", 0.0058, 0.2201, 0.5]], "relaxed_in": "r²SCAN", "starting_structure": "a measured one from the Crystallography Open Database"}, "ground_state": {"method": "r²SCAN", "program": "our DFT code", "energy_above_hull_meV_per_atom": 0, "magnetic_order": "ferrimagnetic", "kind_of_order_is_decided_in_this_method": false}, "notes_on_the_results": {"notes": ["Within 1.5 eV of the Fermi level the density of states, per eV and atom and averaged over about 0.1 eV, is highest (4.49) at +0.55 eV. It stays above half of that from +0.38 to +1.08 eV. Unaveraged, it is under 0.002, as in a gap or a very light band, from about −1.32 to −0.12 eV.", "The remaining notes are on the crystal's structure and ground state.", "The magnetic order is undecided, since the lowest states are too close to rank with confidence."]}, "run_times": {"this_property": ["Our DFT code, r²SCAN single point with density of states (22 atoms, 135 k-points, 850-point k-mesh for the density of states, spin-polarised): 21 min on 16 vCPUs (AMD EPYC)."]}}